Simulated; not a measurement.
{"formula": "LaCo2Zn3", "space_group": "Pmma", "property": "plasma frequency and Fermi velocity", "method": {"name": "r²SCAN", "program": "The DFT code and BoltzTraP2 26.3.1", "known_error": "In our tests on 28 metals, its plasma frequencies missed the measured ones by 13% in the median and were mostly too high, most of all in the magnets Fe and FeSn, at 1.7 and 2.6 times the measured."}, "notes": ["BoltzTraP2 interpolated the bands from 1656 irreducible k-points. The sums over the Fermi surface are at 300 K, without spin–orbit coupling. The plasma frequency is Drude's, unscreened. All electrons are taken to have one mean free path λ, which isn't calculated. Correlations that make electrons heavier are left out.", "These are the figures of the magnetic order that is given, and can change much with that order.", "The remaining notes are on the crystal's structure and ground state.", "r²SCAN puts the magnetic metals Cr, Fe and Co too low in energy beside many of their compounds, so one that has been made can seem unstable, most of all where that element is among its competing phases.", "r²SCAN can give a metal moments that are too large, or that the real one lacks, and can choose the wrong order."], "values": {"plasma_frequency_eV": 2.11, "rms_fermi_velocity_1e5_m_per_s": 2.52, "resistivity_times_mean_free_path_1e-16_ohm_m2": 31.7, "lowest_plasma_frequency_eV": 1.76, "highest_plasma_frequency_eV": 2.65, "resistivity_times_mean_free_path_along_best_axis_1e-16_ohm_m2": 23.5, "resistivity_times_mean_free_path_along_worst_axis_1e-16_ohm_m2": 39.9}, "structure": {"cell": {"a": 8.879, "b": 4.173, "c": 5.365}, "sites": [["La", "2e", 0.25, 0, 0.2494], ["Co", "4i", 0.0997, 0, 0.7602], ["Zn", "2b", 0, 0.5, 0], ["Zn", "2d", 0, 0.5, 0.5], ["Zn", "2f", 0.25, 0.5, 0.7461]], "relaxed_in": "r²SCAN", "starting_structure": "a calculated one from the Alexandria database"}, "ground_state": {"method": "r²SCAN", "program": "dft", "energy_above_hull_meV_per_atom": 134, "magnetic_order": "antiferromagnetic"}, "notes_on_the_results": {"notes": ["The plasma frequency is 2.65 eV along b, 1.80 along c and 1.76 along a, with a root mean square of 2.11. On their own k-mesh, these sums have 0.45 states per eV and atom at the Fermi level.", "The resistivity times λ is 23.5 × 10⁻¹⁶ Ω m² along b, 36.9 along a and 39.9 along c, with a harmonic mean of 31.7.", "The remaining notes are on the crystal's structure and ground state.", "The crystal's relaxation began in space group P6/mmm with 6 atoms in the primitive cell, and didn't keep that symmetry."]}, "run_times": {"this_property": ["r²SCAN single point with band energies, 14 runs (24 atoms, 432 k-points, spin-polarised): from 1.7 min (bands at 42 k-points) to 5.1 min (bands at 320 k-points) on 16 vCPUs (AMD EPYC), summing to 47 min.", "BoltzTraP2, band interpolation and Boltzmann transport, 5 runs (24 atoms): from 2 s (22 bands, 42 irreducible k-points) to 20 s (24 bands, 1,656 irreducible k-points) on 4 vCPUs (AMD EPYC), summing to 36 s.", "Together these used 13 vCPU-hours."]}}